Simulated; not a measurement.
{"formula": "InP", "space_group": "F-43m", "property": "the gap in a hybrid made for molecules, with unscreened exchange at long range", "method": {"name": "a long-range corrected hybrid, starting from the crystal as relaxed in r²SCAN+rVV10", "program": "dft", "settings": {"hybrid": "CAM-B3LYP"}, "run_in": "CAM-B3LYP", "as_run": ["The DFT code calculated the crystal as relaxed in r²SCAN+rVV10, with no atom moved, in CAM-B3LYP, which has 19% exact exchange at short range and 65% at long range, with parameters fitted to molecules."], "in_general": "CAM-B3LYP (Yanai et al., 2004) and LC-ωPBE (Vydrov and Scuseria, 2006) lack a crystal's screening. Spin–orbit coupling and zero-point motion are left out. Allowing for those, in our tests CAM-B3LYP's gaps were 1 to 3 eV too wide in semiconductors and main-group oxides, and LC-ωPBE's 4 to 5, reaching 5 and 7 with partly filled d shells. CAM-B3LYP was within about 1 eV in alkali halides and alkaline-earth fluorides. The DFT code gives the levels and the moments. Our own scripts find the band edges, taking levels between the k-mesh's points from a like hybrid of shorter range."}, "notes": ["The DFT code calculated the crystal as relaxed in r²SCAN+rVV10, with no atom moved, in CAM-B3LYP, which has 19% exact exchange at short range and 65% at long range, with parameters fitted to molecules."], "structure": {"cell": {"a": 5.886}, "sites": [["In", "4a", 0, 0, 0], ["P", "4c", 0.25, 0.25, 0.25]], "relaxed_in": "r²SCAN+rVV10", "starting_structure": "a measured one from the Crystallography Open Database"}, "values": {"band_gap_by_CAM-B3LYP_in_eV": 3.71}, "notes_on_the_results": {"notes": ["Band gap (CAM-B3LYP): 3.71 eV, direct, at Γ. r²SCAN+rVV10's own gap is 1.06 eV, and direct."]}, "run_times": {"this_calculation": ["CAM-B3LYP single point (2 atoms, 7×7×7 k-mesh): 5 s on 16 vCPUs (Intel Xeon).", "The DFT code, double-range-separated hybrid single point with band energies (2 atoms, 7×7×7 k-mesh, bands at 2 k-points): 6 s on 16 vCPUs (Intel Xeon).", "Together these used 2.9 vCPU-minutes."]}}